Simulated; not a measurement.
{"formula": "SrRuIrO6", "space_group": "P312", "property": "band gap and magnetic moments under pressure", "method": {"name": "r²SCAN, from cells of slightly less and more volume with the shape and atoms relaxed, at 0 K", "program": "The DFT code (and the DFT code for the ground state's spin–orbit coupling)", "known_error": "In our tests of r²SCAN on nine mostly stiff crystals without moments, the gap's dE/d ln V was on average 1.0 eV from the measured one and its dE/dP 7 meV per GPa, though a soft crystal's error per GPa can be many times that, and those tests say nothing of a magnet's slopes."}, "notes": ["The remaining notes are on the crystal's structure and ground state.", "The ground state's two gaps alone don't show whether spin–orbit coupling has inverted the bands.", "With spin–orbit coupling a gap in r²SCAN is usually too narrow, unless the bands are inverted, so it needn't be nearer the real one than the gap without.", "The magnetic orders were compared without spin–orbit coupling, which is strong on Ru and Ir, and can change which is lowest.", "r²SCAN can choose the wrong magnetic order, or give one to a crystal that really has none."], "caution": "Some of these results are doubtful; see the notes after them.", "structure": {"cell": {"a": 5.259, "c": 5.211}, "sites": [["Sr", "1a", 0, 0, 0], ["Ru", "1d", "1/3", "2/3", 0.5], ["Ir", "1f", "2/3", "1/3", 0.5], ["O", "6l", 0.0018, 0.3832, 0.7017]], "relaxed_in": "r²SCAN", "starting_structure": "a calculated one from the Alexandria database"}, "values": {"gap_slope_with_pressure_meV_per_GPa": -8.1, "gap_slope_with_log_volume_eV": 0.7, "least_direct_gap_slope_with_log_volume_eV": 0.42, "log_moment_slope_with_log_volume": 0.4, "hydrostatic_bulk_modulus_GPa": 87.2}, "ground_state": {"method": "r²SCAN", "program": "The DFT code, and the DFT code for spin–orbit coupling, in r²SCAN's locally collinear form", "energy_above_hull_meV_per_atom": 14, "band_gap_eV": 0.47, "band_gap_with_spin_orbit_eV": 0.14, "magnetic_order": "antiferromagnetic"}, "notes_on_the_results": {"notes": ["With 2% less and more volume (steps of 0.02 in ln V), and the shape and atoms relaxed, in the same magnetic order, the pressure changes by +1.81 and −1.67 GPa, which is a bulk modulus of 87.2 GPa. Each 1% of volume changes a by 0.11% and c by 0.78%.", "The r²SCAN gap changes by −14 meV when squeezed and by +14 meV when stretched, so dE/d ln V is 0.70 eV and dE/dP is −8.1 meV per GPa.", "The least direct gap changes by −9 meV when squeezed and by +8 meV when stretched, so its dE/d ln V is 0.42 eV and its dE/dP is −4.9 meV per GPa.", "The integral of the spin density's size, which is 0.34 μB per atom, changes by −0.84% when squeezed and by +0.75% when stretched, so d ln m/d ln V is 0.40.", "A slope of under 1 eV in the volume is within the method's error, so even its sign is unsure.", "Spin–orbit coupling more than halves the gap in r²SCAN, so these values, which leave it out, may be far off.", "The remaining notes are on the crystal's structure and ground state.", "Without a U, the gap in r²SCAN of a compound with moments on an open d shell can be several times too narrow.", "The two runs' gaps are 0.14 eV with the coupling and 0.49 eV without it. The gap with the coupling is given as it stands, so its difference from the ground state's own gap includes the change of PAW data.", "With spin–orbit coupling, Ir's spin density can point many ways within each atom, and r²SCAN has no unique form for that. The run with it takes the locally collinear form, which follows the spin's direction at each point. The gap and Ir's spin can depend strongly on that choice, and on the code. The projected form, which is the DFT code's default and takes only the spin along one axis, tends to give narrower gaps, and the multicollinear form wider ones. None is known to be the most accurate."]}, "run_times": {"this_property": ["r²SCAN relaxation in a fixed cell, 5 runs (18 atoms, 196 k-points, spin-polarised): from 20 s (2 steps) to 26 s (1 step) on 16 vCPUs (AMD EPYC), summing to 2.0 min.", "r²SCAN single point with band energies, 3 runs (18 atoms, 196 k-points, bands at 31 k-points, spin-polarised): 18 to 19 s each on 16 vCPUs (AMD EPYC), summing to 56 s.", "Together these used 47 vCPU-minutes."]}}